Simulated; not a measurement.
{"formula": "Li2CaZnF6", "space_group": "R3", "property": "relaxed structure and formation energy", "method": {"name": "r²SCAN", "program": "dft", "known_error": "On oxides and halides in our tests, it missed measured formation enthalpies by 0.07 eV per atom and volumes by 1% on average. Its competing phases and elements may have used any of our builds. Put on one zero, their energies agreed within 0.13 meV per atom in nine of ten, but about one magnetic run in fifty ended in another state."}, "notes": ["A learned potential took the relaxation's first steps, and DFT finished it. No distortion of lower symmetry was looked for, except any that an order of spins or orbitals brings, so the crystal may be unstable against one.", "The hull is built from a list of measured and predicted phases of these elements, in the same method. Most of those were relaxed by a learned potential and then loosely by DFT, which in a few left the potential's cell as it was.", "A label such as Li1 counts that element's sites, in the structure's order.", "The formation energy is relative to bcc Li, fcc Ca, hcp Zn and F₂ molecules.", "Our list of phases has no other structure of this formula, so none was compared.", "The gap of a halide in r²SCAN is typically 25 to 35% too narrow, by our tests."], "structure": {"cell": {"a": 5.228, "c": 14.049}, "sites": [["Li", "3a", 0, 0, 0], ["Li", "3a", 0, 0, 0.4969], ["Ca", "3a", 0, 0, 0.2146], ["Zn", "3a", 0, 0, 0.7054], ["F", "9b", 0.0079, 0.3228, 0.1011], ["F", "9b", 0.0195, 0.6177, 0.2723]], "relaxed_in": "r²SCAN", "before_relaxation": {"source": "a calculated one from the Alexandria database", "space_group": "R3", "cell": {"a": 5.327, "c": 14.398}, "sites": [["Li", "3a", 0, 0, 0], ["Li", "3a", 0, 0, 0.4973], ["Ca", "3a", 0, 0, 0.2129], ["Zn", "3a", 0, 0, 0.7056], ["F", "9b", 0.0042, 0.3204, 0.1026], ["F", "9b", 0.0219, 0.6267, 0.2738]]}}, "values": {"formation_energy_eV_per_atom": -3.269, "energy_above_hull_meV_per_atom": 50, "cohesive_energy_eV_per_atom": 4.47, "band_gap_eV": 6.46, "gap_is_direct": false, "least_direct_gap_eV": 6.53, "density_g_per_cm3": 3.5, "volume_Å3_per_atom": 11.08, "magnetic_order": "none", "dimensions_of_bonding": 3, "is_polar": true, "nearest_neighbours_Å": {"Li–F": 1.9, "Zn–F": 2.01, "Ca–F": 2.21}, "neighbours": {"Li1": "6 F (3 at 1.90 and 3 at 2.19 Å) [LiF₆ octahedron, uneven bonds, angles 82 to 101°]", "Li2": "6 F (3 at 1.96 and 3 at 2.16 Å) [LiF₆ octahedron, uneven bonds, angles 76 to 101°]", "Ca": "6 F (3 at 2.21 and 3 at 2.31 Å) [CaF₆ octahedron, angles 78 to 107°]", "Zn": "6 F (3 at 2.01 and 3 at 2.07 Å) [ZnF₆ octahedron, angles 79 to 102°]", "F1": "2 Li at 1.96 and 2.19 Å, 1 Zn at 2.01 Å and 1 Ca at 2.31 Å", "F2": "2 Li at 1.90 and 2.16 Å, 1 Zn at 2.07 Å and 1 Ca at 2.21 Å"}, "shortest_distances_of_other_pairs_Å": {"Li–Zn": 2.93, "Li–Ca": 3.01, "Ca–Zn": 3.74, "Li–Li": 3.79}, "lowest_mixture_of_other_formulas": [{"formula": "LiF", "space_group": "Fm-3m", "share_of_atoms": 0.4, "formation_energy_eV_per_atom": -3.171, "structure_is_from": "the Materials Project"}, {"formula": "CaF2", "space_group": "Fm-3m", "share_of_atoms": 0.3, "formation_energy_eV_per_atom": -4.245, "structure_is_from": "the Materials Project"}, {"formula": "ZnF2", "space_group": "P4_2/mnm", "share_of_atoms": 0.3, "formation_energy_eV_per_atom": -2.591, "structure_is_from": "the Materials Project"}], "energy_above_that_mixture_meV_per_atom": 50}, "notes_on_the_results": {"notes": ["Through its 6 F, Li1 shares a face with 1 Ca, edges with 3 Zn, and corners with 6 Li (Li–F–Li 132 to 143°) and 3 Ca. Through its 6 F, Li2 shares a face with 1 Zn, edges with 3 Ca, and corners with 6 Li (Li–F–Li 132 to 143°) and 3 Zn. Through its 6 F, Ca shares a face with 1 Li, edges with 3 Li, and corners with 3 Li and 6 Zn. Through its 6 F, Zn shares a face with 1 Li, edges with 3 Li, and corners with 3 Li and 6 Ca.", "No moments survive from a start with parallel spins.", "The band gap is indirect, from a point near k = (0, 0, 0.79) to Γ. The least direct gap lies at Γ. Here k is in the reciprocal axes of the conventional cell."]}, "run_times": {"relaxation_and_ground_state": ["The learned potential PET-MAD, first guess at the structure, which DFT may not use (10 atoms): 12 s on 4 vCPUs (AMD EPYC).", "r²SCAN single point, 2 runs (10 atoms): 11 s (98 k-points, spin-polarised) and 13 s (7×7×7 k-mesh) on 4 vCPUs (Intel Xeon).", "r²SCAN relaxation (10 atoms, 98 k-points, 6 steps): 14 s on 4 vCPUs (Intel Xeon).", "r²SCAN single point with band energies, 2 runs (10 atoms, 98 k-points): 7 s (bands at 10 k-points) and 31 s (bands at 91 k-points) on 4 vCPUs (Intel Xeon).", "Together these used 5.9 vCPU-minutes."]}}